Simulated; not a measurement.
{"series": "Ions by the loss of X from SnEtX, in the gas", "what_changes": "the ligand X", "about": "These values are gathered from the members' own records, and the series may have further members that aren't given here. A pair of members is compared in the methods that have both. The methods disagree on it if two put it in opposite orders, each by more than any stated margin, and it's otherwise too close to tell if one is within that margin. Signs are counted likewise. A percentage is null where the mean size is within the margin. Agreement between methods doesn't show that they're right.", "quantities": [{"quantity": "the threshold at 0 K of dissociative attachment, with the electron on what is lost, in eV", "methods_and_checks": ["A threshold is the least energy that an electron has to bring for the parts at rest, with no barrier or resonance calculated, and a negative one means that the step gives out energy. Single points in PySCF, in a triple-zeta basis with diffuse functions (quadruple zeta for CCSD(T)), on ωB97X-D3(BJ) structures, with a shared spin–orbit shift and, unless the value is vertical, zero-point energy. A member may never have been made. Each ion has the lowest form that any start reached. Other isomers weren't searched for, and may lie lower. Thresholds of attachment aren't checked against measurements."], "members": [{"member": "e⁻ + SnHEt → SnEt + H⁻ (X = H)", "ωB97M-V": 1.85, "PBE0-D3(BJ)": 1.93, "r²SCAN-D4": 1.87, "B2GP-PLYP-D3(BJ)": 2.01, "CCSD(T)": 1.89}, {"member": "e⁻ + SnMeEt → SnEt + CH3⁻ (X = Me)", "ωB97M-V": 2.33, "PBE0-D3(BJ)": 2.38, "r²SCAN-D4": 2.3, "B2GP-PLYP-D3(BJ)": 2.37, "CCSD(T)": 2.32}, {"member": "e⁻ + SnEt2 → SnEt + C2H5⁻ (X = Et)", "ωB97M-V": 2.39, "PBE0-D3(BJ)": 2.46, "r²SCAN-D4": 2.37, "B2GP-PLYP-D3(BJ)": 2.47, "CCSD(T)": 2.42}, {"member": "e⁻ + SnEtCl → SnEt + Cl⁻ (X = Cl)", "ωB97M-V": 0.41, "PBE0-D3(BJ)": 0.46, "r²SCAN-D4": 0.45, "B2GP-PLYP-D3(BJ)": 0.47, "CCSD(T)": 0.44}], "agreement": {"margin": 0.05, "all methods": {"on_each_member's_sign": {"agree": 4, "disagree": 0}, "on_each_pair's_order": {"agree": 6, "disagree": 0}}, "PBE0-D3(BJ) against ωB97M-V": {"on_each_member's_sign": {"agree": 4, "disagree": 0}, "on_each_pair's_order": {"agree": 6, "disagree": 0}, "mean_difference": 0.0625, "mean_absolute_difference_as_percent_of_the_mean_size": 3.6, "mean_absolute_difference_in_changes_between_members_as_percent_of_their_mean_size": 1.7}, "r²SCAN-D4 against ωB97M-V": {"on_each_member's_sign": {"agree": 4, "disagree": 0}, "on_each_pair's_order": {"agree": 6, "disagree": 0}, "mean_difference": 0.0025, "mean_absolute_difference_as_percent_of_the_mean_size": 1.6, "mean_absolute_difference_in_changes_between_members_as_percent_of_their_mean_size": 3.9}, "B2GP-PLYP-D3(BJ) against ωB97M-V": {"on_each_member's_sign": {"agree": 4, "disagree": 0}, "on_each_pair's_order": {"agree": 6, "disagree": 0}, "mean_difference": 0.085, "mean_absolute_difference_as_percent_of_the_mean_size": 4.9, "mean_absolute_difference_in_changes_between_members_as_percent_of_their_mean_size": 5.9}, "CCSD(T) against ωB97M-V": {"on_each_member's_sign": {"agree": 4, "disagree": 0}, "on_each_pair's_order": {"agree": 6, "disagree": 0}, "mean_difference": 0.0225, "mean_absolute_difference_as_percent_of_the_mean_size": 1.6, "mean_absolute_difference_in_changes_between_members_as_percent_of_their_mean_size": 2.3}}}, {"quantity": "the threshold at 0 K of dissociative ionisation, in eV", "methods_and_checks": ["A threshold is the least energy that an electron has to bring for the parts at rest, with no barrier or resonance calculated, and a negative one means that the step gives out energy. Single points in PySCF, in a triple-zeta basis with diffuse functions (quadruple zeta for CCSD(T)), on ωB97X-D3(BJ) structures, with a shared spin–orbit shift and, unless the value is vertical, zero-point energy. A member may never have been made. Each ion has the lowest form that any start reached. Other isomers weren't searched for, and may lie lower. The check that follows covers only the members that are marked as within it. On 16 measured thresholds of dissociative ionisation (of halomethanes, three hydrides and three carbonyls), ωB97M-V is off by a mean of 0.25 eV (2.1%), which passes the limit of 3% that was set beforehand, as do its trends."], "members": [{"member": "e⁻ + SnHEt → SnEt⁺ + H + 2 e⁻ (X = H)", "ωB97M-V": 9.27, "PBE0-D3(BJ)": 9.21, "r²SCAN-D4": 9.33, "B2GP-PLYP-D3(BJ)": 9.16, "CCSD(T)": 9.32}, {"member": "e⁻ + SnMeEt → SnEt⁺ + CH3 + 2 e⁻ (X = Me)", "ωB97M-V": 9.04, "PBE0-D3(BJ)": 9.01, "r²SCAN-D4": 8.96, "B2GP-PLYP-D3(BJ)": 8.97, "CCSD(T)": 9.08}, {"member": "e⁻ + SnEt2 → SnEt⁺ + C2H5 + 2 e⁻ (X = Et)", "ωB97M-V": 8.81, "PBE0-D3(BJ)": 8.78, "r²SCAN-D4": 8.72, "B2GP-PLYP-D3(BJ)": 8.78, "CCSD(T)": 8.9}, {"member": "e⁻ + SnEtCl → SnEt⁺ + Cl + 2 e⁻ (X = Cl)", "ωB97M-V": 10.65, "PBE0-D3(BJ)": 10.68, "r²SCAN-D4": 10.81, "B2GP-PLYP-D3(BJ)": 10.62, "CCSD(T)": 10.67}], "agreement": {"margin": 0.05, "all methods": {"on_each_member's_sign": {"agree": 4, "disagree": 0}, "on_each_pair's_order": {"agree": 6, "disagree": 0}}, "PBE0-D3(BJ) against ωB97M-V": {"on_each_member's_sign": {"agree": 4, "disagree": 0}, "on_each_pair's_order": {"agree": 6, "disagree": 0}, "mean_difference": -0.0225, "mean_absolute_difference_as_percent_of_the_mean_size": 0.4, "mean_absolute_difference_in_changes_between_members_as_percent_of_their_mean_size": 4.7}, "r²SCAN-D4 against ωB97M-V": {"on_each_member's_sign": {"agree": 4, "disagree": 0}, "on_each_pair's_order": {"agree": 6, "disagree": 0}, "mean_difference": 0.0125, "mean_absolute_difference_as_percent_of_the_mean_size": 1.0, "mean_absolute_difference_in_changes_between_members_as_percent_of_their_mean_size": 15.5}, "B2GP-PLYP-D3(BJ) against ωB97M-V": {"on_each_member's_sign": {"agree": 4, "disagree": 0}, "on_each_pair's_order": {"agree": 6, "disagree": 0}, "mean_difference": -0.06, "mean_absolute_difference_as_percent_of_the_mean_size": 0.6, "mean_absolute_difference_in_changes_between_members_as_percent_of_their_mean_size": 4.9}, "CCSD(T) against ωB97M-V": {"on_each_member's_sign": {"agree": 4, "disagree": 0}, "on_each_pair's_order": {"agree": 6, "disagree": 0}, "mean_difference": 0.05, "mean_absolute_difference_as_percent_of_the_mean_size": 0.5, "mean_absolute_difference_in_changes_between_members_as_percent_of_their_mean_size": 3.8}}}, {"quantity": "the threshold at 0 K of dissociative attachment, with the electron on what remains, in eV", "methods_and_checks": ["A threshold is the least energy that an electron has to bring for the parts at rest, with no barrier or resonance calculated, and a negative one means that the step gives out energy. Single points in PySCF, in a triple-zeta basis with diffuse functions (quadruple zeta for CCSD(T)), on ωB97X-D3(BJ) structures, with a shared spin–orbit shift and, unless the value is vertical, zero-point energy. A member may never have been made. Each ion has the lowest form that any start reached. Other isomers weren't searched for, and may lie lower. Thresholds of attachment aren't checked against measurements."], "members": [{"member": "e⁻ + SnHEt → SnEt⁻ + H (X = H)", "ωB97M-V": 1.74, "PBE0-D3(BJ)": 1.52, "r²SCAN-D4": 1.44, "B2GP-PLYP-D3(BJ)": 1.63, "CCSD(T)": 1.63}, {"member": "e⁻ + SnMeEt → SnEt⁻ + CH3 (X = Me)", "ωB97M-V": 1.51, "PBE0-D3(BJ)": 1.32, "r²SCAN-D4": 1.07, "B2GP-PLYP-D3(BJ)": 1.43, "CCSD(T)": 1.4}, {"member": "e⁻ + SnEt2 → SnEt⁻ + C2H5 (X = Et)", "ωB97M-V": 1.28, "PBE0-D3(BJ)": 1.09, "r²SCAN-D4": 0.83, "B2GP-PLYP-D3(BJ)": 1.24, "CCSD(T)": 1.22}, {"member": "e⁻ + SnEtCl → SnEt⁻ + Cl (X = Cl)", "ωB97M-V": 3.12, "PBE0-D3(BJ)": 2.99, "r²SCAN-D4": 2.92, "B2GP-PLYP-D3(BJ)": 3.09, "CCSD(T)": 2.98}], "agreement": {"margin": 0.05, "all methods": {"on_each_member's_sign": {"agree": 4, "disagree": 0}, "on_each_pair's_order": {"agree": 6, "disagree": 0}}, "PBE0-D3(BJ) against ωB97M-V": {"on_each_member's_sign": {"agree": 4, "disagree": 0}, "on_each_pair's_order": {"agree": 6, "disagree": 0}, "mean_difference": -0.182, "mean_absolute_difference_as_percent_of_the_mean_size": 9.5, "mean_absolute_difference_in_changes_between_members_as_percent_of_their_mean_size": 4.7}, "r²SCAN-D4 against ωB97M-V": {"on_each_member's_sign": {"agree": 4, "disagree": 0}, "on_each_pair's_order": {"agree": 6, "disagree": 0}, "mean_difference": -0.348, "mean_absolute_difference_as_percent_of_the_mean_size": 18.2, "mean_absolute_difference_in_changes_between_members_as_percent_of_their_mean_size": 15.5}, "B2GP-PLYP-D3(BJ) against ωB97M-V": {"on_each_member's_sign": {"agree": 4, "disagree": 0}, "on_each_pair's_order": {"agree": 6, "disagree": 0}, "mean_difference": -0.065, "mean_absolute_difference_as_percent_of_the_mean_size": 3.4, "mean_absolute_difference_in_changes_between_members_as_percent_of_their_mean_size": 4.9}, "CCSD(T) against ωB97M-V": {"on_each_member's_sign": {"agree": 4, "disagree": 0}, "on_each_pair's_order": {"agree": 6, "disagree": 0}, "mean_difference": -0.105, "mean_absolute_difference_as_percent_of_the_mean_size": 5.5, "mean_absolute_difference_in_changes_between_members_as_percent_of_their_mean_size": 4.2}}}]}